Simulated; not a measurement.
{"formula": "Y3Mg3Au2Al", "space_group": "P-62m", "property": "electric field gradients and quadrupole couplings", "method": {"name": "r²SCAN", "program": "dft", "known_error": "These runs use's own PAW data, which differ from the ground state's."}, "notes": ["The gradients are for atoms at rest. Vzz is the tensor's principal value of largest size. A coupling is the size of eQVzz/h, for the isotope's tabulated quadrupole moment Q (Stone, IAEA, INDC(NDS)-0833, 2021).", "Spin–orbit coupling is left out, which can move the gradients at and beside Au. In our tests it moved some heavy elements' by next to nothing, and Bi's in Bi₂Se₃ by over half."], "caution": "Some of these results are doubtful; see the notes after them.", "structure": {"cell": {"a": 7.636, "c": 4.104}, "sites": [["Y", "3f", 0.4162, 0, 0], ["Mg", "3g", 0.7512, 0, 0.5], ["Au", "2d", "1/3", "2/3", 0.5], ["Al", "1a", 0, 0, 0]], "relaxed_in": "r²SCAN", "starting_structure": "a calculated one from the Open Quantum Materials Database"}, "values": {"sites": {"Y": {"Vzz_1e21_V_per_m2": 3.81, "asymmetry": 0.32}, "Mg": {"Vzz_1e21_V_per_m2": 0.72, "asymmetry": 0.15, "isotope": "25Mg", "quadrupole_coupling_size_MHz": 3.49, "highest_NQR_line_MHz": 1.04}, "Au": {"Vzz_1e21_V_per_m2": 18.6, "asymmetry": 0.0, "Vzz_axis": "along c", "isotope": "197Au", "quadrupole_coupling_size_MHz": 245, "highest_NQR_line_MHz": 123}, "Al": {"Vzz_1e21_V_per_m2": 0.95, "asymmetry": 0.0, "isotope": "27Al", "quadrupole_coupling_size_MHz": 3.35, "highest_NQR_line_MHz": 1.01}}}, "ground_state": {"method": "r²SCAN", "program": "dft", "energy_above_hull_meV_per_atom": 45, "magnetic_order": "none"}, "notes_on_the_results": {"notes": ["By Löwdin's projections in the DFT code, Au's d orbitals hold 9.62 electrons, and dxy + dx²−y² − (dxz + dyz)/2 − dz² is +0.02, with z along the axis of Vzz. These counts move charge from anions to cations, so they compare only between sites with like neighbours, and to about 0.03 electron. A positive imbalance makes Vzz more positive, but uneven p orbitals, which aren't counted, often outweigh it.", "The gradient at Au is less sure than the known error says. Those of linear gold(I) were 11 to 38% too small, and those of square-planar gold(III) up to 1.9 mm/s off, most of all where the measured one is near zero.", "At Y, Mg and Al, a coarser mesh of k-points may change the gradient by up to a quarter, or by 0.04 × 10²¹ V/m² where it is small."]}, "run_times": {"this_property": ["r²SCAN single point with electric field gradients (9 atoms, 2,420 k-points): 52 s on 4 vCPUs (Intel Xeon).", "r²SCAN single point with electric field gradients on a coarser k-mesh as a check (9 atoms, 1,296 k-points): 54 s on 4 vCPUs (Intel Xeon).", "r²SCAN single point (9 atoms, 588 k-points): 34 s on 4 vCPUs (Intel Xeon).", "Together these used 9.3 vCPU-minutes."]}}